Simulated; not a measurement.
{"material": "Pnma Ir₂Si(010) on Fm-3m HfB₁₂(110)", "family": "joints between two conductors", "design": {"substrate": "HfB12", "film": "Ir2Si", "fit": 1}, "method": "One abrupt interface between two stoichiometric slabs in vacuum, at 0 K, with the film strained to the substrate. Indices are on the axes of each space group's standard setting. Each crystal was relaxed beforehand in r²SCAN+rVV10 in VASP. The learned potential PET-MAD ranked its faces and endings, and with D3 chose the arrangement, and but for magnetic metals and some other magnets set the film's thinning and inner displacements and each slab's far face, which DFT holds as they are. r²SCAN+rVV10 in our DFT code (PAW, 480 eV, dipole correction) relaxed up to 6 Å on each side of the interface, and the same atoms of each slab alone, for up to three pairs of endings. The values are those of the pair with the highest work of separation less the cost of its two cuts, which is the potential's less what the bare slabs gain in DFT.", "check_against_measurements": {"summary": "The works were compared with published values for 30 pairs. The 6 pairs of solid elements, whose values rest on estimated surface energies, were 0.27 J/m² off (root mean square), but the 24 of a metal on a carbide, nitride or boride, mostly measured as liquid drops and then raised by 28% (the median by which the solid metals' calculated surface energies exceed their liquids' measured surface tensions), were 1.3 J/m² too high on average, and their differences hardly beat predicting none (1.15 against 1.26 J/m²). The work functions of 41 faces, nearly all of elements, were 0.31 eV off, and 0.11 eV too low on average. Works between other compounds, and the distance, are unchecked. About a fifth of the library was added after this comparison: most of its magnets, ordered alloys and semimetals, every crystal of over 24 atoms, and those with Pr, Nd or a noble gas.", "properties": {"work of separation": {"bar": "missed, with an error in a change of 1.18 J/m², against a bar of 0.45 and 1.44 for predicting no change", "least_change_taken_as_resolved": "1.45 J/m²"}, "contact potential": {"bar": "missed, with an error in a change of 0.41 eV, against a bar of 0.30 and 0.82 for predicting no change", "least_change_taken_as_resolved": "0.45 eV"}}}, "warnings": ["Nothing tests how far the two crystals would react in time, or whether this interface could be grown. Other faces, endings or oxygen contents can give very different values."], "caution": "Some of these results are doubtful; see the notes after them.", "substrate": {"formula": "HfB12", "space_group": "Fm-3m", "lattice_lengths_A": [7.364, 7.364, 7.364], "face": "(110)", "cells_in_the_ending": 1, "outer_planes_before_relaxing": "B₅, HfB₂ at 0.9 Å, B₅ at 1.8 Å, B₅ at 2.6 Å", "on_the_relaxed_bare_face": "each element's outermost atom lies at a depth of 0.0 Å for B and 1.6 Å for Hf", "bare_work_function_eV": 5.0}, "film": {"formula": "Ir2Si", "space_group": "Pnma", "lattice_lengths_A": [5.265, 3.976, 7.646], "face": "(010)", "cells_in_the_ending": 1, "outer_planes_before_relaxing": "Ir₄Si₂, Ir₄Si₂ at 2.0 Å", "on_the_relaxed_bare_face": "each element's outermost atom lies at a depth of 0.0 Å for Si and 0.1 Å for Ir", "note": "The lattice lengths are the unstrained crystal's, and the bare levels the strained film's.", "bare_work_function_eV": 5.29}, "fit": "1 cell of Ir₂Si(010) on 1 of HfB₁₂(110), with [100] along [1-10], in 38.3 Å² and 88 atoms; the film is strained by −1.1% and −3.7% in the plane and +2.5% along its normal", "values": {"work_of_separation_J_per_m2": 4.68, "shortest_distance_across_A": 2.05, "contact_potential_eV": 0.29}, "standard_errors": {"work_of_separation_J_per_m2": 0.18, "contact_potential_eV": 0.26, "shortest_distance_across_A": 0.03}, "definitions": {"work_of_separation_J_per_m2": "The energy to part the interface into two relaxed slabs, with the film still strained.", "shortest_distance_across_A": "The shortest distance between an atom of the substrate and one of the film.", "contact_potential_eV": "The film's work function less the substrate's, on the bare faces that join.", "standard_errors": "Rough allowances for tied endings, a field in a slab, charge in r²SCAN's bands or a semimetal's gap on the k-mesh. They aren't statistical, and leave out the method's own error."}, "search": ["the learned potential PET-MAD, with D3's dispersion, relaxed 30 placings of 3 pairs of endings, and has a work of separation of 4.73 J/m² for this one", "HfB₁₂ ends, before relaxing and in one cell of its face, in B₅, HfB₂ at 0.9 Å, B₅ at 1.8 Å, B₅ at 2.6 Å", "Ir₂Si ends, before relaxing and in one cell of its face, in Ir₄Si₂, Ir₄Si₂ at 2.0 Å"], "other_endings": ["in the same DFT with HfB₁₂ ending in HfB₂, B₅ at 0.9 Å, B₅ at 1.7 Å, HfB₂ at 2.6 Å, which ranks 0.25 J/m² behind: contact potential +0.81 eV and work of separation 4.33 J/m², with a bare work function of 4.47 eV for HfB₁₂ and Ir–B nearest across (its joined cell's furthest atom, of Si, moved 0.57 Å)", "in the same DFT with HfB₁₂ ending in B₅, B₅ at 0.9 Å, HfB₂ at 1.8 Å, B₅ at 2.6 Å, which ranks 0.47 J/m² behind: contact potential +0.06 eV and work of separation 4.04 J/m², with a bare work function of 5.23 eV for HfB₁₂ and Si–B nearest across (its joined cell's furthest atom, of B, moved 0.48 Å)", "another pair of endings ties with the first, in this ranking or in the potential's alone, so its values could have come first"], "bonding": "shortest distance across 2.05 Å (Ir–B, the film's atom first); contacts within 1.17 times their covalent radii and 0.7 Å of both atoms' shortest: Ir–B 28.7 per nm² at 2.05–2.29 Å, Si–B 2.6 per nm² at 2.27 Å, Ir–Hf 2.6 per nm² at 2.82 Å", "structure": {"cell_A": [[5.207, 0.0, 0.0], [0.0, 7.364, 0.0], [0.0, 0.0, 35.84]], "symbols": "B B B B B Hf B B B B B B B B B B B B Hf B B B B B B B B B B B B Hf B B B B B B B B B B B B Hf B B B B B B B Ir Ir Ir Ir Si Si Ir Ir Ir Ir Si Si Ir Ir Ir Ir Si Si Ir Ir Ir Ir Si Si Ir Ir Ir Ir Si Si Ir Ir Ir Ir Si Si", "substrate_atoms": 52, "positions_from_the_learned_potential_A": [[4.05, 2.26, 7.02], [3.28, 6.42, 7.59], [4.05, 5.12, 7.03], [3.29, 0.94, 7.59], [4.7, 3.69, 7.28], [2.78, 3.69, 8.72], [4.58, 0.0, 8.39], [1.09, 0.0, 8.51], [5.17, 3.68, 8.99], [1.97, 6.01, 8.96], [3.62, 1.18, 9.31], [1.97, 1.36, 8.96], [3.62, 6.19, 9.31], [1.02, 4.79, 9.87], [4.46, 2.41, 10.08], [1.02, 2.58, 9.87], [4.46, 4.96, 10.08], [2.42, 0.0, 10.04], [5.1, 0.0, 11.11], [1.85, 3.68, 10.98], [3.53, 3.68, 10.98], [2.54, 0.0, 11.73], [4.36, 2.42, 11.83], [0.9, 4.95, 11.73], [4.36, 4.95, 11.83], [0.9, 2.41, 11.73], [3.47, 1.24, 12.62], [1.71, 6.12, 12.6], [3.47, 6.12, 12.62], [1.71, 1.27, 12.63], [0.07, 3.67, 12.72], [2.67, 3.68, 13.37], [4.35, 0.0, 13.47], [0.82, 0.01, 13.45], [0.11, 3.65, 14.46], [1.7, 6.16, 14.34], [3.45, 1.21, 14.41], [1.68, 1.22, 14.42], [3.48, 6.15, 14.41], [0.84, 5.06, 15.2], [4.3, 2.33, 15.32], [0.79, 2.27, 15.41], [4.35, 5.0, 15.3], [2.57, 7.34, 15.33], [5.17, 0.0, 15.8], [1.66, 3.72, 15.78], [3.34, 3.68, 15.8], [2.46, 7.27, 17.01], [3.94, 2.69, 17.09], [0.61, 5.12, 16.85], [3.96, 4.64, 17.02], [1.32, 2.56, 17.09], [1.09, 2.34, 28.71], [3.69, 3.03, 28.71], [1.84, 5.1, 28.73], [4.44, 0.27, 28.72], [2.03, 0.19, 28.82], [4.64, 5.18, 28.81], [0.88, 6.69, 26.72], [3.48, 6.05, 26.72], [0.14, 4.02, 26.69], [2.74, 1.35, 26.69], [5.15, 1.56, 26.77], [2.54, 3.81, 26.77], [1.13, 2.35, 24.71], [3.73, 3.03, 24.71], [1.85, 5.06, 24.69], [4.45, 0.31, 24.69], [2.04, 0.11, 24.69], [4.64, 5.26, 24.69], [0.86, 6.72, 22.68], [3.46, 6.03, 22.67], [0.16, 3.98, 22.68], [2.76, 1.39, 22.67], [5.15, 1.57, 22.66], [2.55, 3.8, 22.67], [1.12, 2.31, 20.6], [3.72, 3.04, 20.63], [1.81, 5.08, 20.66], [4.43, 0.3, 20.62], [2.07, 0.1, 20.58], [4.66, 5.27, 20.64], [0.86, 6.7, 18.34], [3.45, 6.03, 18.47], [0.15, 3.87, 18.46], [2.69, 1.5, 18.38], [5.1, 1.46, 18.62], [2.52, 3.88, 18.7]], "relaxed_positions_A": [[4.05, 2.26, 7.02], [3.28, 6.42, 7.59], [4.05, 5.12, 7.03], [3.29, 0.94, 7.59], [4.7, 3.69, 7.28], [2.78, 3.69, 8.72], [4.58, 0.0, 8.39], [1.09, 0.0, 8.51], [5.17, 3.68, 8.99], [1.97, 6.01, 8.96], [3.62, 1.18, 9.31], [1.97, 1.36, 8.96], [3.62, 6.19, 9.31], [1.02, 4.79, 9.87], [4.46, 2.41, 10.08], [1.02, 2.58, 9.87], [4.46, 4.96, 10.08], [2.42, 0.0, 10.04], [5.1, 0.0, 11.11], [1.85, 3.68, 10.98], [3.53, 3.68, 10.98], [2.54, 0.0, 11.73], [4.36, 2.42, 11.83], [0.9, 4.95, 11.73], [4.36, 4.95, 11.83], [0.9, 2.41, 11.73], [3.46, 1.24, 12.6], [1.69, 6.13, 12.59], [3.46, 6.12, 12.61], [1.7, 1.26, 12.63], [0.07, 3.67, 12.72], [2.66, 3.64, 13.35], [4.33, 0.01, 13.47], [0.8, 0.02, 13.46], [0.12, 3.65, 14.46], [1.69, 6.18, 14.35], [3.41, 1.24, 14.39], [1.65, 1.2, 14.42], [3.46, 6.14, 14.4], [0.81, 5.07, 15.19], [4.25, 2.39, 15.28], [0.76, 2.27, 15.41], [4.31, 4.99, 15.28], [2.57, 7.34, 15.32], [5.11, 0.05, 15.84], [1.61, 3.74, 15.83], [3.28, 3.7, 15.84], [2.49, 7.22, 17.01], [3.96, 2.72, 17.09], [0.59, 5.15, 16.85], [3.98, 4.63, 17.03], [1.31, 2.45, 17.08], [1.17, 2.34, 28.73], [3.77, 3.03, 28.73], [1.92, 5.1, 28.75], [4.52, 0.27, 28.75], [2.12, 0.19, 28.84], [4.72, 5.18, 28.84], [0.96, 6.69, 26.74], [3.56, 6.05, 26.74], [0.22, 4.02, 26.71], [2.83, 1.35, 26.71], [5.23, 1.55, 26.79], [2.62, 3.81, 26.79], [1.21, 2.35, 24.73], [3.81, 3.02, 24.73], [1.93, 5.06, 24.71], [4.53, 0.31, 24.71], [2.12, 0.11, 24.71], [4.73, 5.26, 24.71], [0.94, 6.74, 22.68], [3.55, 6.01, 22.69], [0.25, 3.97, 22.7], [2.84, 1.4, 22.68], [5.22, 1.59, 22.65], [2.62, 3.79, 22.67], [1.2, 2.29, 20.57], [3.81, 3.05, 20.63], [1.87, 5.09, 20.66], [4.51, 0.27, 20.61], [2.15, 0.1, 20.62], [4.74, 5.25, 20.67], [0.91, 6.66, 18.36], [3.5, 5.97, 18.5], [0.23, 3.85, 18.42], [2.8, 1.43, 18.36], [5.19, 1.45, 18.62], [2.58, 3.81, 18.73]], "largest_force_eV_per_A": 0.073}, "notes_on_the_results": {"warnings": ["Alone, the slab of HfB₁₂ has rearranged, moving an atom of B by 1.7 Å. Its bare levels are that slab's, and the work is measured against it."]}, "run_times": ["structure search with the learned potential PET-MAD and D3 (88 atoms): 388 s on 16 vCPUs (AMD EPYC).", "r²SCAN+rVV10 relaxation of a slab in our DFT code, 7 runs (36 to 88 atoms): 58 to 250 s each on 16 vCPUs (Intel Xeon).", "r²SCAN+rVV10 single point of a slab in our DFT code, 7 runs (36 to 88 atoms): 24 to 117 s each on 16 vCPUs (AMD EPYC, Intel Xeon)."]}